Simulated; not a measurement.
{"material": "amorphous Hf₇₄Ti₂₆ oxide", "family": "amorphous high-κ oxides", "design": {"base": "Hf", "second": "Ti", "second_percent": 26, "third": null, "third_percent": 0, "fourth": null, "fourth_percent": 0, "nitrogen": 0}, "nominal_atomic_percent": {"Hf": 24.67, "O": 66.67, "Ti": 8.67}, "method": "One cell of this glass, which learned potentials quenched from the melt and DFT then relaxed. One cell's values scatter about the glass's. Springs kept the hot anions from pairing. So fast a quench leaves more disorder than a real glass has, and the composition may really crystallise or unmix. VASP then calculated the cells in r²SCAN+rVV10 at one k-point, without spin. A cell counts as relaxed if no force is over 0.15 eV/Å. A learned potential proposes how the ions follow a strain or a field, and directions in which it slides are pinned. That can leave one cell's modulus a fifth too high. The moduli are Voigt's averages, an upper bound. Neighbours are counted within 1.32 times the cation's usual distance to its three nearest anions, and their means are over the cations. The mean bond length averages each kind of bond's median. The formation energy is from the elements' crystals and molecules, whose runs had their own cutoff and k-meshes, with no correction. The electrons' responses are plain r²SCAN's. The spectrum is of independent electrons on a finer mesh, with the empty bands raised by HSE06's shift. Tauc's line is fitted where α is 30,000 to 200,000 per cm, and no gap is given where it ends well below the cells' lowest transitions. The index is at 633 nm, from ε∞ in a finite field, with that spectrum's dispersion.", "check_against_measurements": {"summary": "Against measurements on dense films and bulk glasses of oxides and oxynitrides, this method's mean error, and its root-mean-square error in a change, were: density 1% low and 5% (45 cases); Young's modulus 18% low and 21% (29 cases); index 1% high and 3% (34 cases); dielectric constant κ 3% low and 37% (76 cases); Tauc gap 13% low and 23% (31 cases, and 1 with no value). Over amorphous materials of all sorts, they were 1% high and 2% for 50 bond lengths, and 1% high and 13% for 53 coordination numbers. No formation energy or thermal conductivity was compared.", "properties": {"density": {"bar": "met", "least_change_taken_as_resolved": "12%"}, "Young's modulus": {"bar": "missed, with an error in a change of 21% (23% among films), against a bar of 11% and 64% for predicting no change", "least_change_taken_as_resolved": "26%"}, "refractive index": {"bar": "missed, with an error in a change of 4.1% among films, against a bar of 3.5% and 19% for predicting no change", "least_change_taken_as_resolved": "7%"}, "dielectric constant κ": {"bar": "missed, with an error in a change of 37% (45% among films), against a bar of 15% and 90% for predicting no change", "least_change_taken_as_resolved": "57%"}, "Tauc gap": {"bar": "missed, with an error in a change of 23%, against a bar of 9% and 39% for predicting no change", "least_change_taken_as_resolved": "26%"}, "mean bond length": {"bar": "missed, with an error in a change of 2.7% among films, against a bar of 2% and 22% for predicting no change", "least_change_taken_as_resolved": "4%"}, "mean coordination number": {"bar": "missed, with an error in a change of 13% (15% among films), against a bar of 10% and 69% for predicting no change", "least_change_taken_as_resolved": "17%"}}}, "atoms_in_the_cell": {"Hf": 25, "O": 68, "Ti": 9}, "density_g_per_cm3": 7.963, "youngs_modulus_gpa": 134.897, "mean_coordination": 6.235, "mean_bond_length_angstrom": 2.069, "formation_energy_ev_per_atom": -3.605, "bulk_modulus_gpa": 119.065, "shear_modulus_gpa": 51.441, "failures": [], "structure_from_the_learned_potential": {"cubic_cell_side_angstrom": 10.784, "positions_angstrom": {"Hf": [[3.257, 4.776, 1.123], [1.038, 6.984, 1.906], [9.283, 2.626, 7.399], [0.856, 2.334, 10.396], [6.923, 8.029, 8.771], [0.536, 3.448, 2.622], [7.756, 0.562, 5.003], [2.645, 4.565, 4.976], [4.577, 5.117, 8.248], [4.726, 7.795, 6.109], [10.762, 8.638, 4.585], [7.657, 8.106, 4.891], [4.572, 10.248, 9.012], [0.954, 10.033, 10.033], [5.255, 5.761, 3.431], [10.16, 8.029, 7.866], [2.682, 7.207, 9.66], [2.019, 9.857, 6.804], [8.931, 8.486, 1.086], [1.618, 10.575, 2.673], [2.67, 2.356, 7.774], [7.598, 5.452, 7.318], [9.405, 0.856, 1.725], [5.519, 2.414, 6.662], [8.317, 5.727, 2.483]], "O": [[5.739, 1.444, 4.81], [1.768, 5.955, 0.35], [3.161, 0.858, 3.375], [3.964, 3.979, 3.25], [4.499, 8.151, 10.309], [7.755, 3.805, 8.654], [10.656, 6.803, 3.74], [8.044, 5.903, 4.574], [5.545, 1.676, 2.171], [3.9, 6.093, 5.035], [1.884, 1.086, 9.145], [3.807, 2.879, 5.554], [1.939, 3.182, 1.121], [1.61, 8.58, 3.072], [3.672, 6.861, 7.722], [8.667, 6.77, 8.487], [6.598, 10.227, 9.638], [9.758, 4.436, 3.432], [4.58, 0.477, 10.755], [1.597, 0.465, 0.818], [5.373, 8.882, 7.796], [10.119, 3.309, 9.31], [1.619, 8.396, 0.265], [4.055, 6.544, 1.958], [0.856, 5.361, 5.81], [9.896, 6.651, 1.28], [7.48, 2.06, 6.467], [7.429, 1.964, 0.422], [9.075, 9.684, 4.772], [5.758, 7.516, 4.292], [10.296, 9.79, 2.088], [2.013, 1.028, 6.359], [9.459, 7.398, 5.947], [8.282, 7.87, 2.902], [0.565, 2.875, 7.018], [5.084, 3.937, 0.742], [9.696, 1.361, 5.754], [2.685, 9.31, 8.758], [1.324, 3.064, 4.434], [9.355, 4.585, 6.657], [3.798, 5.52, 10.018], [0.904, 8.27, 6.303], [0.838, 6.515, 8.478], [8.101, 1.126, 3.146], [1.78, 3.699, 9.147], [8.504, 1.311, 8.723], [9.918, 8.872, 10.064], [8.414, 9.295, 8.043], [6.485, 6.414, 1.926], [1.724, 5.2, 2.828], [6.807, 7.24, 6.635], [3.493, 9.196, 5.721], [4.504, 3.096, 8.375], [8.102, 10.355, 0.744], [6.7, 4.234, 3.114], [0.275, 9.901, 8.072], [10.085, 2.751, 1.084], [5.689, 9.462, 1.708], [0.965, 10.439, 4.758], [7.22, 7.881, 0.044], [2.71, 4.492, 7.088], [6.235, 6.055, 8.806], [10.191, 0.639, 10.408], [6.642, 9.756, 5.37], [5.902, 4.463, 6.635], [0.23, 1.379, 3.097], [7.986, 4.429, 0.777], [4.331, 0.814, 7.575]], "Ti": [[0.626, 1.505, 5.21], [8.561, 10.517, 9.489], [9.908, 5.617, 5.005], [0.937, 4.772, 7.692], [5.525, 7.808, 1.019], [4.422, 2.045, 3.704], [6.083, 0.28, 0.849], [8.468, 3.25, 10.242], [6.453, 3.268, 1.562]]}}, "structure_relaxed_by_dft": {"cubic_cell_side_angstrom": 10.764, "positions_angstrom": {"Hf": [[3.271, 4.772, 1.113], [1.053, 6.976, 1.913], [9.26, 2.612, 7.365], [0.856, 2.33, 10.382], [6.892, 7.978, 8.767], [0.549, 3.441, 2.623], [7.727, 0.558, 4.987], [2.65, 4.577, 4.962], [4.541, 5.11, 8.186], [4.729, 7.831, 6.076], [10.73, 8.625, 4.562], [7.632, 8.104, 4.877], [4.555, 10.227, 9.008], [0.948, 10.016, 10.022], [5.27, 5.749, 3.44], [10.134, 8.001, 7.857], [2.692, 7.201, 9.636], [2.002, 9.837, 6.795], [8.925, 8.471, 1.089], [1.62, 10.529, 2.666], [2.652, 2.355, 7.748], [7.563, 5.443, 7.24], [9.418, 0.854, 1.725], [5.497, 2.394, 6.644], [8.336, 5.712, 2.493]], "O": [[5.728, 1.433, 4.799], [1.784, 5.956, 0.348], [3.136, 0.863, 3.368], [3.971, 3.979, 3.255], [4.514, 8.134, 10.297], [7.737, 3.79, 8.607], [10.608, 6.779, 3.713], [8.003, 5.878, 4.603], [5.537, 1.681, 2.175], [3.94, 6.073, 5.067], [1.86, 1.077, 9.118], [3.793, 2.872, 5.548], [1.943, 3.198, 1.119], [1.631, 8.541, 3.104], [3.66, 6.883, 7.707], [8.64, 6.737, 8.439], [6.573, 10.23, 9.647], [9.748, 4.415, 3.456], [4.549, 0.469, 10.764], [1.547, 0.493, 0.826], [5.357, 8.869, 7.795], [10.083, 3.263, 9.279], [1.642, 8.403, 0.299], [4.058, 6.53, 1.964], [0.854, 5.358, 5.788], [9.892, 6.633, 1.271], [7.465, 2.067, 6.437], [7.405, 1.966, 0.397], [9.043, 9.677, 4.763], [5.745, 7.528, 4.254], [10.294, 9.746, 2.115], [2.002, 1.02, 6.341], [9.435, 7.381, 5.923], [8.279, 7.845, 2.902], [0.557, 2.869, 6.99], [5.1, 3.945, 0.755], [9.673, 1.353, 5.727], [2.669, 9.29, 8.759], [1.35, 3.056, 4.427], [9.362, 4.585, 6.659], [3.793, 5.497, 9.977], [0.889, 8.252, 6.291], [0.839, 6.502, 8.462], [8.083, 1.125, 3.123], [1.753, 3.698, 9.123], [8.484, 1.276, 8.662], [9.91, 8.841, 10.046], [8.389, 9.255, 8.044], [6.496, 6.393, 1.933], [1.735, 5.195, 2.838], [6.779, 7.241, 6.607], [3.471, 9.215, 5.691], [4.48, 3.09, 8.354], [8.1, 10.333, 0.759], [6.719, 4.221, 3.119], [0.259, 9.883, 8.062], [10.08, 2.751, 1.095], [5.706, 9.444, 1.719], [0.955, 10.413, 4.739], [7.227, 7.869, 0.047], [2.689, 4.488, 7.074], [6.217, 6.032, 8.752], [10.154, 0.633, 10.395], [6.595, 9.736, 5.387], [5.874, 4.439, 6.607], [0.242, 1.374, 3.095], [7.998, 4.431, 0.791], [4.307, 0.812, 7.571]], "Ti": [[0.628, 1.502, 5.187], [8.535, 10.492, 9.47], [9.892, 5.611, 5.008], [0.908, 4.76, 7.678], [5.532, 7.789, 1.041], [4.407, 2.044, 3.707], [6.079, 0.29, 0.847], [8.439, 3.268, 10.204], [6.463, 3.259, 1.571]]}}, "run_times": ["melt and quench on the learned potential PET-MAD-S 1.6 (with VASP's single points, to correct its pressure), 5 runs (102 atoms): 5,267 to 8,863 s each on 4 vCPUs (Intel Xeon).", "r²SCAN+rVV10 relaxation in VASP, 6 runs (99 to 102 atoms): 374 to 1,649 s each on 16 vCPUs (AMD EPYC, Intel Xeon).", "r²SCAN response to a field in VASP, 4 runs (99 to 102 atoms): 956 to 2,275 s each on 16 vCPUs (AMD EPYC, Intel Xeon).", "r²SCAN+rVV10 force constants in VASP, 4 runs (99 to 102 atoms): 654 to 2,496 s each on 16 vCPUs (AMD EPYC, Intel Xeon).", "r²SCAN+rVV10 elastic constants in VASP, 6 runs (99 to 102 atoms): 1,100 to 1,290 s each on 16 vCPUs (AMD EPYC, Intel Xeon).", "HSE06 levels in VASP, 4 runs (99 to 102 atoms): 281 to 461 s each on 16 vCPUs (AMD EPYC).", "r²SCAN optical spectrum in VASP, 4 runs (99 to 102 atoms): 644 to 1,222 s each on 16 vCPUs (AMD EPYC).", "melt and quench on the learned potential PET-MAD-S 1.6 (99 atoms): 8,098 s on 4 vCPUs (AMD EPYC)."]}